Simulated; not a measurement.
{"formula": "KMgF3", "space_group": "Pm-3m", "property": "point defect", "of": {"defect": "Sc on Mg's site"}, "method": {"name": "HSE06 supercell at one k-point, with the atoms held where r²SCAN left them after a search in PBEsol, and corrected for its size", "program": "VASP 6.6.1, with our DFT code for the band gap and the permittivities, and pydefect 0.10.1 for the correction"}, "notes": ["Charges from +1 to −1 were calculated, in a supercell of 60 atoms whose images lie 9.8 Å apart. There, at one mean-value k-point, away from Γ, VASP relaxed twelve defect structures with PBEsol, and then, with r²SCAN, the best at each charge that the defect held. A relaxation stops, often at its first step in the second functional, once it is predicted to gain under 4 meV more in the first or 8 meV in the second, and that gain is counted. One that runs out of steps may have up to 50 meV left. The size correction (after Kumagai and Oba) uses a static permittivity of 6.2.", "Where Sc has a partly filled d or f shell, its levels are less sure, since its structures and spins come from semilocal functionals, and a hybrid too can misplace such a shell.", "Only the nearest neighbours are listed, so longer bonds may be left out.", "The remaining notes are on the crystal's structure and ground state.", "The gap of a halide in r²SCAN is typically 25 to 35% too narrow, by our tests."], "caution": "Some of these results are doubtful; see the notes after them.", "structure": {"cell": {"a": 3.981}, "sites": [["K", "1a", 0, 0, 0], ["Mg", "1b", 0.5, 0.5, 0.5], ["F", "3c", 0, 0.5, 0.5]], "relaxed_in": "r²SCAN", "starting_structure": "a measured one from the Crystallography Open Database"}, "values": {"host_band_gap_eV": 9.61, "stable_charges": [1, 0], "transition_levels": [{"charges": "+1/0", "above_valence_band_eV": 7.98, "below_conduction_band_eV": 1.63}]}, "ground_state": {"method": "r²SCAN", "program": "our DFT code", "energy_above_hull_meV_per_atom": 0, "magnetic_order": "none"}, "notes_on_the_results": {"notes": ["VASP then ran HSE06 on two of the defect's structures and on the perfect cell, with the atoms held. Those are the states that were stable in r²SCAN or might become so, with any other spin that lay lowest in PBEsol but that neither of the two could hold, and the hybrid hasn't tested any other charge. The valence-band top is the perfect cell's highest level, moved by r²SCAN's step from its k-point to the true top, and the gap of 9.6 eV is HSE06's by our DFT code.", "As the Fermi level rises through the gap, the defect's charge goes from +1 to 0. (+1/0) lies 7.98 eV above the valence-band top and 1.63 eV below the conduction-band bottom. No negative state was found to be stable in the gap.", "Counting from the valence-band top, the study from r²SCAN's energies, in the same gap, has (+1/0) at 8.03 eV.", "At a charge of +1, it has 6 F at 2.02 Å, where Mg had 6 F at 1.99 Å. At a charge of 0, with one unpaired electron and 92% of the atoms' spin on one Sc, it has 6 F at 2.12 Å, where Mg had 6 F at 1.99 Å.", "HSE06 often makes so wide a gap too narrow, by a few tenths of an eV or, in the widest, by over 2 eV, so levels may lie further from one edge or both than is given, and one just inside the true gap may be missed."], "on_the_method": {"known_error": "Twenty donors' levels were 0.13 eV from measured ones on average, but the eight deeper than 0.1 eV were 0.3 off and the worst 1.2."}}, "run_times": {"this_property": ["Our DFT code, r²SCAN single point (5 atoms, 128 k-points): 5 s on 4 vCPUs (AMD EPYC).", "Our DFT code, HSE06 single point with band energies (5 atoms, 5×5×5 k-mesh, bands at 1 k-point): 14 s on 16 vCPUs (AMD EPYC).", "Our DFT code, r²SCAN single point with band energies (5 atoms, 250 k-points, bands at 4 k-points): 5 s on 4 vCPUs (AMD EPYC).", "Our DFT code, r²SCAN DFPT Γ-point phonons, permittivity and Born charges with their ground state (5 atoms, 128 k-points, further k-points of its own for the field's response): 13 s on 4 vCPUs (AMD EPYC).", "pydefect, finite-size charge corrections, 13 runs: 2 to 3 s each on 4 vCPUs (AMD EPYC), summing to 29 s.", "Its runs, timed or not, include those on the perfect crystal, and the semilocal search for the defect's structures."]}}